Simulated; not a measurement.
{"formula": "Y2Ti2O7", "space_group": "Fd-3m", "property": "core-level binding energy in X-ray photoemission", "of": {"line": "Ti 2p3/2"}, "method": {"name": "HSE06 without the valence electrons' spin–orbit coupling, with a core electron taken out of one atom in a supercell of 88 atoms, and the valence electrons relaxed (ΔSCF)", "program": "dft", "known_error": "In our tests without moments, this calculation in HSE06 missed 25 measured lines of B to Ti by 0.45 eV on average, mostly on the low side."}, "notes": ["The hole leaves the supercell charged. The DFT code adds 0.38 eV for its periodic images, with the electrons' permittivity of 5.4 that it gives in r²SCAN.", "Counted from the valence band's top, an energy tells as much of that top as of the atom's charge, and a spectrum that is counted from the Fermi level would lie higher.", "The energies are the calculation's own, with no measured line to set their scale. In the supercell, the DFT code's search for a lower state of the electrons was off. Satellites, vibrations and surfaces are left out.", "The remaining notes are on the crystal's structure and ground state.", "A real form can lie above another if it is made at high pressure or temperature. DFT can also misrank two forms, as r²SCAN puts rutile above anatase, and hcp Co above bcc.", "In a wide-gap oxide of Ti, V, Nb, Ta, Mo or W, the gap in r²SCAN is typically 0 to 15% below the measured edge of absorption, by our tests."], "values": {"binding_energy_from_the_valence_band_top_eV": 455.38, "counted_from": "the valence band's top"}, "structure": {"origin_choice": 2, "cell": {"a": 10.095}, "sites": [["Y", "16c", 0, 0, 0], ["Ti", "16d", 0.5, 0.5, 0.5], ["O", "8a", 0.125, 0.125, 0.125], ["O", "48f", 0.4204, 0.125, 0.125]], "relaxed_in": "r²SCAN", "starting_structure": "a measured one from the Crystallography Open Database"}, "ground_state": {"method": "r²SCAN", "program": "dft", "energy_above_hull_meV_per_atom": 9, "magnetic_order": "none"}, "notes_on_the_results": {"notes": ["The same calculation in plain r²SCAN gives 458.15 eV. Part of that difference is the core's own, and alike in all of the element's crystals.", "The remaining notes are on the crystal's structure and ground state.", "The crystal lies 9 meV per atom above another structure of this formula, one built by analogy with a form of Nd₂Ti₂O₇, in space group P2_1."]}, "run_times": {"this_property": ["HSE06 single point (22 atoms, 16 k-points): 11 s on 16 vCPUs (AMD EPYC).", "r²SCAN DFPT permittivity and Born charges with their ground state (22 atoms, 4×4×4 k-mesh, 4×4×4 k-mesh for the density and further k-points of its own for the field's response): 13 s on 16 vCPUs (Intel Xeon).", "pydefect, image-charge correction: 2 s on 4 vCPUs (AMD EPYC).", "HSE06 ΔSCF core-level binding energy from a ground state and a spin-polarised core-hole run (88 atoms, 4 k-points): 15 min on 16 vCPUs (AMD EPYC).", "r²SCAN single point (22 atoms, 16 k-points): 6 s on 4 vCPUs (AMD EPYC).", "r²SCAN ΔSCF core-level binding energy from a ground state and a spin-polarised core-hole run (88 atoms, 4 k-points): 56 s on 16 vCPUs (AMD EPYC).", "Together these used 4.4 vCPU-hours."]}}